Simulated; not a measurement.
{"formula": "ZnAl2O4", "space_group": "Fd-3m", "property": "the optical frequencies, with the atoms that move in each", "method": {"name": "lattice dynamics at Γ, starting from the crystal as relaxed in LDA", "program": "our DFT code", "run_in": "LDA", "as_run": ["Our DFT code calculated the vibrations at Γ by perturbation theory in LDA, for the relaxed crystal."], "in_general": "The harmonic frequencies at the zone centre of the primitive cell are calculated in the ground state's own method and magnetic order, for a metal or an insulator. They leave out the longitudinal shift, anharmonicity and the rest of the zone, so they can't show that a crystal is stable. Against 15 or more crystals' measurements, r²SCAN's and HSE06's highest frequency was typically 2 or 3% off, more if soft. Our DFT code gives the force constants, or VASP the forces on displaced atoms, from which our own scripts take them. The scripts impose the crystal's symmetry and the acoustic sum rule, and find the modes."}, "notes": ["Our DFT code calculated the vibrations at Γ by perturbation theory in LDA, for the relaxed crystal."], "structure": {"origin_choice": 2, "cell": {"a": 8.006}, "sites": [["Zn", "8a", 0.125, 0.125, 0.125], ["Al", "16d", 0.5, 0.5, 0.5], ["O", "32e", 0.2637, 0.2637, 0.2637]], "relaxed_in": "LDA", "starting_structure": "a measured one from the Crystallography Open Database"}, "values": {"lowest_optical_vibration_at_Γ_in_cm⁻¹": 194, "highest_vibration_at_Γ_without_the_longitudinal_shift_in_cm⁻¹": 774}, "notes_on_the_results": {"notes": ["Optical vibrations at Γ in cm⁻¹, each with the element that has the largest share of its kinetic energy: 194 (×3, 94% Zn), 221 (×3, 55% Zn), 250 (×3, 77% Al), 368 (×3, 100% O), 399 (×2, 99% Al), 424 (×2, 100% O), 479 (×3, 77% O), 492 (×3, 61% Al), 510 (×3, 95% O), 546 (×3, 51% O), 598 (×2, 99% O), 654 (×3, 99% O), 662 (×3, 57% O), 672 (98% Al), 766 (98% O), 774 (100% O). In a polar crystal these are the transverse frequencies.", "Each element's frequency in cm⁻¹, if one of its atoms moved in every primitive cell, all in step, with the other atoms held, as a root mean square over sites and directions: Zn 230, Al 459 and O 530. The root mean square of all the frequencies at Γ, with the three acoustic ones as zero, is 477 cm⁻¹."]}, "run_times": {"this_calculation": ["Our DFT code, LDA DFPT Γ-point phonons with their ground state (14 atoms, 4×4×4 k-mesh): 24 s on 4 vCPUs (AMD EPYC)."]}}